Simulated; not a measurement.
{"material": "amorphous Al₇₂Sr₂₈ oxide", "nominal_atomic_percent": {"Al": 30.51, "O": 57.63, "Sr": 11.86}, "how_its_cells_were_made": "The learned potential PET-MAD-S 1.6 cooled 6 melts of about 98 atoms (starting temperature 3400 to 4000 K) at 74 to 89 K/ps, with its pressure corrected to DFT's, to 45% of their starting temperature, and then to 300 K in a few ps. VASP, in r²SCAN+rVV10 without spin, then relaxed each glass's atoms and volume at 0 K. Springs kept the hot anions from pairing. So fast a quench leaves more disorder than a real glass has, and the composition may really crystallise or unmix.", "cell": "Number 6 of 6. One cell's values scatter about the glass's.", "atoms_in_the_cell": {"Al": 30, "O": 56, "Sr": 11}, "structure": {"method": "A learned potential's quench, last relaxed in r²SCAN+rVV10 by our DFT code.", "cubic_cell_side_angstrom": 10.788, "positions_angstrom": {"Al": [[0.32, 8.06, 3.49], [9.87, 2.67, 5.29], [3.52, 6.39, 9.75], [2.38, 5.28, 7.96], [8.91, 9.84, 0.63], [3.69, 10.74, 9.06], [1.21, 6.14, 0.65], [10.75, 0.38, 2.95], [4.16, 3.91, 5.18], [8.05, 9.44, 3.39], [5.81, 6.0, 0.3], [2.53, 2.28, 7.2], [8.14, 2.62, 7.88], [5.74, 9.55, 0.67], [3.95, 7.59, 1.73], [7.15, 7.18, 2.28], [9.38, 7.38, 10.75], [1.22, 5.17, 5.53], [8.34, 8.16, 7.87], [7.19, 3.92, 1.02], [2.59, 8.82, 7.88], [3.35, 4.99, 2.3], [4.46, 2.38, 2.32], [7.76, 0.16, 9.32], [0.43, 7.49, 6.36], [5.0, 10.11, 3.21], [9.51, 2.41, 0.03], [7.47, 4.47, 5.42], [8.25, 7.49, 5.23], [1.55, 2.78, 1.12]], "O": [[0.19, 3.97, 4.87], [8.86, 3.07, 9.38], [4.64, 9.43, 4.73], [4.0, 9.85, 7.54], [7.3, 9.79, 10.58], [9.54, 7.88, 6.6], [9.44, 1.97, 6.87], [2.15, 9.83, 9.31], [7.04, 7.9, 3.85], [7.05, 7.75, 6.65], [7.1, 5.51, 1.83], [4.29, 5.26, 0.83], [3.63, 6.55, 3.08], [0.72, 7.3, 2.01], [0.83, 5.98, 7.1], [0.9, 1.27, 1.83], [8.72, 3.15, 1.42], [9.44, 8.41, 4.08], [8.31, 3.22, 4.56], [6.54, 10.02, 2.3], [9.2, 10.47, 2.27], [0.75, 6.82, 4.73], [1.66, 4.6, 1.72], [5.2, 7.0, 9.79], [7.73, 4.13, 7.13], [8.35, 9.9, 8.03], [4.81, 10.58, 10.36], [3.03, 7.15, 8.09], [3.26, 2.46, 1.06], [1.61, 3.7, 7.62], [6.62, 4.61, 10.3], [7.77, 10.48, 4.76], [2.97, 5.15, 5.69], [6.01, 2.75, 1.56], [1.79, 5.62, 9.76], [10.24, 5.9, 0.3], [1.36, 1.06, 6.69], [5.71, 4.74, 5.39], [9.13, 0.68, 10.45], [3.17, 1.58, 8.73], [3.99, 4.88, 8.65], [8.41, 5.82, 4.83], [0.41, 2.82, 10.58], [5.73, 7.63, 1.3], [4.65, 1.01, 3.35], [2.77, 7.33, 0.43], [10.22, 1.3, 4.28], [4.05, 9.35, 1.89], [8.54, 7.07, 9.22], [1.36, 8.92, 6.62], [10.2, 8.95, 10.63], [6.93, 1.4, 8.4], [0.92, 9.75, 3.46], [3.94, 3.73, 3.39], [8.43, 7.99, 1.4], [3.79, 2.41, 5.98]], "Sr": [[10.33, 4.84, 8.88], [9.82, 5.0, 2.9], [4.73, 2.95, 9.95], [1.67, 9.51, 0.86], [6.15, 10.35, 6.51], [6.22, 5.73, 8.07], [2.7, 0.09, 5.05], [9.96, 10.46, 6.05], [7.55, 1.54, 3.12], [4.63, 7.12, 5.24], [0.54, 0.96, 8.88]]}}, "density": {"method": "The volume that VASP's r²SCAN+rVV10 gave after the learned potential's quench.", "known_error": "It was 4% from the measured density (root mean square) in 45 oxide glasses and dense films.", "g_per_cm3": 3.53}, "thermal_conductivity": {"method": "Calculated by the harmonic theory of Allen and Feldman, in r²SCAN+rVV10 without spin, by our plane-wave PAW DFT code. That relaxed the cell's atoms again at its volume, to 0.003 eV/Å, and found its force constants by perturbation theory, at 500 eV and Γ. They were interpolated to 4×4×4 wavevectors, with the long-ranged forces of the Born charges. A mode's diffusivity sums its couplings to the others by the heat flux, and we gave that sum's delta function a Gaussian's standard deviation of 1.3 meV, which is four spacings of the lower half of the modes. The modes have Bose–Einstein statistics, and the structure is frozen at every temperature. Anharmonicity, the long free paths of sound waves, any electrons' heat and a film's interfaces are left out.", "known_error": "It usually reads low, and it failed its check on films. For about 55 bulk oxide glasses at room temperature, it gave a median 0.8 of the measured value, and 0.65 to 1.1 for eight in ten. About a quarter of those were measured as diffusivities, which we multiplied by our own heat capacities. For 19 oxide and nitride films the median was 0.8 too, but that range was 0.5 to 1.6, and it predicted the changes between one laboratory's films no better than assuming none. In–Zn and In–Ga–Zn oxides read 0.45 to 0.75, and no oxide of Hf or Zr could be checked. Other temperatures are nearly unchecked, and the cold values can be much lower still, as Si₃N₄'s was at 100 K.", "at_300_k_w_per_m_k": 0.982, "along_x_y_and_z_at_300_k_w_per_m_k": [0.925, 1.07, 0.953], "by_temperature_w_per_m_k": {"100 K": 0.449, "150 K": 0.65, "200 K": 0.797, "250 K": 0.904, "300 K": 0.982, "400 K": 1.08, "500 K": 1.14, "600 K": 1.18}}, "dielectric_response": {"method": "Perturbation theory in r²SCAN+rVV10 by our DFT code, on a shifted 2×2×2 mesh, with the ions' part from the harmonic modes at Γ. One soft mode can dominate that part in a cell.", "known_error": "These weren't themselves checked against measurements. In 356 oxide cells both constants were a median 2% above those of a method in VASP, whose static constant erred by about 25% against measured oxides. That one was 1.6 to 1.8 times too high for five of nine films with much La or Zr, and only 0.4 to 0.6 of the four highest measured constants, those of Nb₂O₅, SrTa₂O₆, LaLuO₃ and a bismuth borate.", "electronic_dielectric_constant": 2.83, "static_dielectric_constant": 14.2, "mean_born_charges_e": {"Al": 2.6, "O": -1.87, "Sr": 2.44}}, "run_times": ["r²SCAN+rVV10 relaxation, perturbation theory with a field and Allen–Feldman sums in our DFT code (97 atoms): 376 s on 16 vCPUs (AMD EPYC)."]}